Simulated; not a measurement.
{"formula": "SrMg2Al", "space_group": "Cmcm", "property": "optical response and colour of a metal", "method": {"name": "r²SCAN", "program": "dft", "known_error": "In our tests on 21 metals, its reflectance near 633 nm missed the measured one by 4 percentage points in the median, but by 19 to 28 in copper, TiN and AuAl₂, and in an earlier test by 38 in VN."}, "notes": ["The spectrum is that of independent particles, without local fields or spin–orbit coupling. The free electrons' damping isn't calculated, but taken as 0.1 eV. The transitions between bands are smeared by 0.1 eV, and their lifetimes, which would smooth peaks and dips, are left out.", "A reflectance is a flat surface's at normal incidence, and the colour is that of its mirror reflection in daylight. They and ε are means over polarisations. The film is free-standing and has that mean ε, and the sunlight is AM1.5G. The sphere is far smaller than the wavelength, and a value for a range is a mean over photon energy.", "The lowest plasmon is taken as the first energy at which ε₁ rises through zero with an ε₂ under 2, or under 5 if that zero is sharp. The strongest peak of energy loss can lie far higher. Over 8 eV ε₁ often grazes zero, so the plasmon can be many eV wide, and another zero could have counted. Its energy hasn't been tested against measurement."], "values": {"unscreened_plasma_energy_of_free_electrons_eV": 3.59, "least_unscreened_plasma_energy_over_polarisations_eV": 2.95, "polarisation_of_plasmon_and_onset": "along a", "lowest_plasmon_eV": 10.67, "interband_onset_eV": null, "reflectance_percent": {"450 nm": 70, "550 nm": 70, "633 nm": 68, "650 nm": 67}, "permittivity_at_633_nm": {"ε1": -14, "ε2": 28}, "interband_ε2": {"0.5 eV": 34, "0.75 eV": 18, "1 eV": 18, "1.25 eV": 37, "1.5 eV": 40, "2 eV": 26, "3 eV": 6.5, "5 eV": 2.1}, "plasmonic_quality_−ε1/ε2_at_633_nm": 0.48, "colour_CIELAB": {"L*": 87, "a*": -2, "b*": 0, "C*": 2}, "sunlight_absorbed_by_an_opaque_piece_percent": 35, "daylight_through_a_10_nm_film_percent": 20, "width_of_hyperbolic_range_eV": 0.0, "absorption_of_a_small_sphere_in_water_um2_per_um3": {"400 to 700 nm": 16, "700 to 1350 nm": 3.7}, "mean_interband_ε2_from_800_to_2500_nm": 27}, "structure": {"cell": {"a": 4.732, "b": 11.712, "c": 7.943}, "sites": [["Sr", "4c", 0, 0.0693, 0.25], ["Mg", "8f", 0, 0.3529, 0.0581], ["Al", "4c", 0, 0.7841, 0.25]], "relaxed_in": "r²SCAN", "starting_structure": "a calculated one from the Alexandria database"}, "ground_state": {"method": "r²SCAN", "program": "dft", "energy_above_hull_meV_per_atom": 25, "magnetic_order": "none"}, "notes_on_the_results": {"notes": ["The free electrons' plasma energy is 3.59 eV (4.1 along a, 3.6 along b and 3.0 along c). The plasmon is given for light polarised along a, where the crystal conducts best. That polarisation's ε₁ first rises through zero at 0.84 eV, but with an ε₂ of 13 that is too damped to count as a plasmon. The lowest zero that is sharp, or has little loss, is the plasmon at 10.67 eV.", "Up to 8 eV, the mean ε₂ of the transitions between bands has a local peak of 40 at 1.5 eV. For light polarised along a, the ε₂ of the transitions between bands is already over 1 at 0.3 eV, the lowest energy that is looked at, so no onset is given. A clear window, in which it stays under 1 just above the plasmon, is looked for only where the plasmon lies under 5 eV.", "At 633 nm, by axis, ε is −13 + 26i along a, −6.4 + 20i along b and −21 + 38i along c. Depending on the polarisation, it reflects 68% along a, 61% along b and 74% along c, a contrast of 13 points.", "The absorption of a small sphere of it in water has no strong, clear peak between 0.5 and 5 eV, but rises to 229 μm² per μm³ by 5 eV. The sphere's plasmon needs ε₁ near −3.5 and a small ε₂.", "From 1.32 eV to 1.58 eV, ε₁ is negative for one polarisation and positive for another, and that is the widest of several such stretches. But to count as hyperbolic it has to be larger in size than ε₂ in both, and no such range is 0.05 eV wide. Within that stretch it comes nearest at 1.52 eV, where ε is 2.1 + 40i along a, −4.6 + 30i along b and 8.1 + 53i along c."]}, "run_times": {"this_property": ["r²SCAN single point with independent-particle optics (8 atoms, 300 k-points, 105 bands, k·p interpolation between the k-points): 89 s on 4 vCPUs (AMD EPYC)."]}}